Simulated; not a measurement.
{"formula": "TlPbInBr6", "space_group": "P-31c", "property": "electric field gradients and quadrupole couplings", "method": {"name": "r²SCAN+rVV10", "program": "dft", "known_error": "In our tests on 74 crystals, 83 quadrupole couplings of various elements lay typically 10% from the measured ones, and within 25% four times in five, though small ones can be far off."}, "notes": ["The gradients are for atoms at rest. Vzz is the tensor's principal value of largest size. A coupling is the size of eQVzz/h, for the isotope's tabulated quadrupole moment Q (Stone, IAEA, INDC(NDS)-0833, 2021).", "Spin–orbit coupling is left out, which can move the gradients at and beside Tl, Pb and In. In our tests it moved some heavy elements' by next to nothing, and Bi's in Bi₂Se₃ by over half.", "We haven't compared a gradient at Tl and Pb with measurement, so the known error doesn't cover it.", "The remaining notes are on the crystal's structure and ground state.", "Without spin–orbit coupling, the gap in r²SCAN+rVV10 of a halide of Tl or Pb is typically about 10% too narrow."], "caution": "Some of these results are doubtful; see the notes after them.", "structure": {"cell": {"a": 7.454, "c": 13.382}, "sites": [["Tl", "2b", 0, 0, 0], ["Pb", "2c", "1/3", "2/3", 0.25], ["In", "2d", "2/3", "1/3", 0.25], ["Br", "12i", 0.034, 0.3841, 0.6307]], "relaxed_in": "r²SCAN+rVV10", "starting_structure": "a calculated one from the Alexandria database"}, "values": {"sites": {"Tl": {"Vzz_1e21_V_per_m2": 0.83, "asymmetry": 0.0}, "Pb": {"Vzz_1e21_V_per_m2": 5.16, "asymmetry": 0.0}, "In": {"Vzz_1e21_V_per_m2": -0.43, "asymmetry": 0.0, "isotope": "115In", "quadrupole_coupling_size_MHz": 8.1, "highest_NQR_line_MHz": 1.35}, "Br": {"Vzz_1e21_V_per_m2": 21.4, "asymmetry": 0.92, "Vzz_axis": "towards a neighbouring In", "isotope": "79Br", "quadrupole_coupling_size_MHz": 160, "highest_NQR_line_MHz": 90.4}}}, "ground_state": {"method": "r²SCAN+rVV10", "program": "dft", "energy_above_hull_meV_per_atom": 47, "magnetic_order": "none"}, "notes_on_the_results": {"notes": ["By Löwdin's projections, Br's p orbital along the axis of Vzz holds 1.65 electrons, and the two across it 1.85 each on average. These counts move charge from anions to cations, so they compare only between sites with like neighbours, and to about 0.03 electron. In our tests an imbalance of under 0.2 electron followed the gradient poorly.", "Where the asymmetry is near 1, Vzz's sign and axis say little."]}, "run_times": {"this_property": ["r²SCAN+rVV10 single point with electric field gradients (18 atoms, 75 k-points): 20 s on 16 vCPUs (Intel Xeon).", "r²SCAN+rVV10 single point (18 atoms, 75 k-points): 11 s on 16 vCPUs (Intel Xeon).", "Together these used 8.3 vCPU-minutes."]}}